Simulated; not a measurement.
{"formula": "Ti4RuCu", "space_group": "P4/mmm", "property": "plasma frequency and Fermi velocity", "method": {"name": "r²SCAN", "program": "The DFT code and BoltzTraP2 26.3.1", "known_error": "In our tests on 28 metals, its plasma frequencies missed the measured ones by 13% in the median and were mostly too high, most of all in the magnets Fe and FeSn, at 1.7 and 2.6 times the measured."}, "notes": ["BoltzTraP2 interpolated the bands from 216 irreducible k-points. The sums over the Fermi surface are at 300 K, without spin–orbit coupling. The plasma frequency is Drude's, unscreened. All electrons are taken to have one mean free path λ, which isn't calculated. Correlations that make electrons heavier are left out."], "structure": {"cell": {"a": 3.023, "c": 10.017}, "sites": [["Ti", "2g", 0, 0, 0.3357], ["Ti", "2h", 0.5, 0.5, 0.1535], ["Ru", "1a", 0, 0, 0], ["Cu", "1d", 0.5, 0.5, 0.5]], "relaxed_in": "r²SCAN", "starting_structure": "a calculated one from the Alexandria database"}, "values": {"plasma_frequency_eV": 3.82, "rms_fermi_velocity_1e5_m_per_s": 3.76, "resistivity_times_mean_free_path_1e-16_ohm_m2": 13.2, "lowest_plasma_frequency_eV": 2.48, "highest_plasma_frequency_eV": 4.34, "resistivity_times_mean_free_path_along_best_axis_1e-16_ohm_m2": 10.2, "resistivity_times_mean_free_path_along_worst_axis_1e-16_ohm_m2": 31.9}, "ground_state": {"method": "r²SCAN", "program": "dft", "energy_above_hull_meV_per_atom": 29, "magnetic_order": "none"}, "notes_on_the_results": {"notes": ["The plasma frequency is 4.34 eV in the ab plane and 2.48 along c, with a root mean square of 3.82. On their own k-mesh, these sums have 0.60 states per eV and atom at the Fermi level.", "The resistivity times λ is 10.2 × 10⁻¹⁶ Ω m² in the ab plane and 31.9 along c, with a harmonic mean of 13.2."]}, "run_times": {"this_property": ["r²SCAN single point with band energies, 3 runs (6 atoms, 486 k-points): from 11 s (bands at 90 k-points) to 17 s (bands at 320 k-points) on 4 vCPUs (AMD EPYC), summing to 41 s.", "BoltzTraP2, band interpolation and Boltzmann transport, 2 runs (6 atoms, 6 bands): 4 s (90 irreducible k-points) and 4 s (216 irreducible k-points) on 4 vCPUs (Intel Xeon).", "Together these used 3.3 vCPU-minutes."]}}